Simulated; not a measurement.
{"formula": "Ni2PdAl3", "space_group": "P4/mmm", "property": "orbital make-up of the electronic states", "method": {"name": "r²SCAN, with Löwdin's projections of the states", "program": "our DFT code", "known_error": "In our tests on 61 crystals, our DFT code and VASP agreed within 0.05 eV on a centre and 1 point on a share nine times in ten, but another choice of orbitals often changes a share by 10 to 60% of itself, and typically moves a centre by 0.1 eV, or by 0.3 for an early metal's d and 0.7 for a metal's p."}, "notes": ["Our DFT code projects the states on free atoms' orbitals, made orthogonal by Löwdin's method, and our own script averages over energy, so counts and shares are approximate.", "A shell's centre is the mean energy of the middle 80% of its filled states, over all its element's atoms, and its marks are the means around their 10% and 90% points. Its count includes its share of the bonds, so a formally empty shell has one too.", "Energies are from the Fermi level, and states are counted down to −12 eV, or −17 for Al 3p. A shell may have gaps between its marks, so its centre is a mean and needn't be a level. Weight in a distant band can pull a mark far out, and the centre too.", "Densities of states are of both spins, and are converged to about 5%, except beside narrow peaks and in dips. Those at the Fermi level are averaged over about 0.1 eV, so beside a steep edge they take in its tail.", "The rest of the states lies in shells that aren't named, such as most elements' outer s, or in no orbital, as between the atoms. Most metals' empty p shells aren't projected on, so their neighbours' counts and shares take in part of that weight."], "structure": {"cell": {"a": 2.911, "c": 8.904}, "sites": [["Ni", "2g", 0, 0, 0.3415], ["Pd", "1a", 0, 0, 0], ["Al", "1d", 0.5, 0.5, 0.5], ["Al", "2h", 0.5, 0.5, 0.1845]], "relaxed_in": "r²SCAN", "starting_structure": "a calculated one from the Alexandria database"}, "values": {"filled_shells": {"Ni 3d": {"electrons_per_atom": 9.0, "centre_eV": -2.36, "lower_mark_eV": -4.0, "upper_mark_eV": -1.0}, "Pd 4d": {"electrons_per_atom": 9.4, "centre_eV": -4.19, "lower_mark_eV": -6.2, "upper_mark_eV": -2.3}, "Al 3p": {"electrons_per_atom": 2.3, "centre_eV": -4.5, "lower_mark_eV": -8.4, "upper_mark_eV": -1.1}}, "states_at_the_fermi_level_per_eV_per_atom": 0.35, "mean_states_per_eV_per_atom_in_ranges_from_the_fermi_level": {"−1.5 to 0 eV": 0.46, "−0.3 to 0 eV": 0.41, "0 to 0.3 eV": 0.32, "0 to 1.5 eV": 0.24}, "shares_at_the_fermi_level_percent": {"Ni 3d": 41, "Al 3p": 35, "Pd 4d": 10, "the rest": 14}, "states_at_the_fermi_level_per_eV_per_atom_of_its_element": {"Ni 3d": 0.44, "Pd 4d": 0.21, "Al 3p": 0.25}}, "ground_state": {"method": "r²SCAN", "program": "our DFT code", "energy_above_hull_meV_per_atom": 22, "magnetic_order": "none"}, "notes_on_the_results": {"notes": ["Within 1.5 eV of the Fermi level the density of states, per eV and atom and averaged over about 0.1 eV, is highest (0.83) at −0.65 eV. It stays above half of that from −0.88 to −0.18 eV. Within 1.5 eV of the Fermi level it is lowest (0.16) at the upper end of that range."]}, "run_times": {"this_property": ["Our DFT code, r²SCAN single point with density of states (6 atoms, 576 k-points, 3,872-point k-mesh for the density of states): 28 s on 4 vCPUs (AMD EPYC)."]}}